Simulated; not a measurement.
{"series": "Y through openings in monolayer 1T-HfSe₂", "what_changes": "the opening", "about": "These values are gathered from the members' own records, and the series may have further members that aren't given here. A pair of members is compared in the methods that have both. The methods disagree on it if two put it in opposite orders, each by more than any stated margin, and it's otherwise too close to tell if one is within that margin. Signs are counted likewise. A percentage is null where the mean size is within the margin. Agreement between methods doesn't show that they're right.", "quantities": [{"quantity": "the barrier for one neutral atom to pass through, from where it lands on the upper face (0 where it falls into the opening; a low one can hide a deep trap, as it leaves out the energy to get away), in eV", "methods_and_checks": ["Plane-wave PAW DFT in our DFT code, on a neutral, free-standing sheet. r²SCAN+rVV10 (in TaS₂ and NbS₂, rev-vdW-DF2) relaxed the minima and paths, which the learned potential PET-MAD-S 1.6 proposed, and the other functionals are single points at its structures. The barriers are unchecked, as we found no measured one for a metal's passage through a known opening. Against related measurements, mostly on supported sheets or bulk crystals, r²SCAN+rVV10 missed two of our marks. Taking a top under the free atom's energy plus 0.3 eV as passable, it gave 4 of 5 reported outcomes (3 of them inferred with DFT's help), but not the only one that was blocked, Au at bilayer silica. For K on graphene it gave a binding 46% (0.46 eV) stronger, and a height just over 7% lower, than those on graphite, against marks of 25% and 7%. It met our marks on 6 bond lengths in graphene's holes (1.2% off on average; 4 are EXAFS fits of N-doped carbon powders) and on adatoms' sites and magnetism (5 of 6 right, but not Co's site). The search can miss a lower path or minimum. A second one, with other random starts and twice the effort, moved 5 of 58 random cases' barriers by over 0.1 eV: one down by 0.4 eV (53%), and four up by 8 to 14%. Another learned potential led DFT to a barrier over 0.1 eV lower in 2 of 27 (by 4 to 5%), and to such a deeper minimum in 1 of 28 (by 7% of its binding). Cells about twice as large moved 10 barriers by 0.05 eV on average (1.5% of their mean, but 45% of the smallest), and their binding energies by up to 7%, though the cases that depend most on the k-mesh weren't among them. In 4 cases VASP, on the same structures, differed by up to 0.02 eV in the barrier (at most 8%) and up to 0.13 eV in the binding energy (29% of that one)."], "members": [{"member": "no defect", "note": "In r²SCAN+rVV10 the cell's moment is 3 μB at the upper landing and 1 at the top, so the barrier assumes that the spin changes freely on the way. The finer k-mesh moved r²SCAN+rVV10's binding energy from 4.84 to 4.18 eV, so it probably depends on the cell's size too. On that mesh the guest leaves a band partly filled, which at this coverage costs an energy that a lone atom wouldn't pay. The finer k-mesh moved r²SCAN+rVV10's barrier from 2.59 to 2.87 eV, so it probably depends on the cell's size too. On that mesh the guest leaves a band partly filled, which at this coverage costs an energy that a lone atom wouldn't pay.", "r²SCAN+rVV10": 2.87, "HSE06+rVV10": 2.74, "rev-vdW-DF2": 2.43, "RPBE": 2.44}, {"member": "one Se vacancy in the upper face", "note": "In r²SCAN+rVV10 the cell's moment is 3 μB at the upper landing and 1 at the top, so the barrier assumes that the spin changes freely on the way. The finer k-mesh moved r²SCAN+rVV10's barrier from 1.93 to 2.39 eV, so it probably depends on the cell's size too. On that mesh the guest leaves a band partly filled, which at this coverage costs an energy that a lone atom wouldn't pay.", "r²SCAN+rVV10": 2.39, "HSE06+rVV10": 2.31, "rev-vdW-DF2": 1.95, "RPBE": 2.07}, {"member": "two Se vacancies, one in each face and as close as they can be", "note": "The finer k-mesh moved r²SCAN+rVV10's barrier from 0.97 to 1.33 eV, so it probably depends on the cell's size too. On that mesh the guest leaves a band partly filled, which at this coverage costs an energy that a lone atom wouldn't pay. ", "r²SCAN+rVV10": 1.33, "HSE06+rVV10": 1.31, "rev-vdW-DF2": 1.03, "RPBE": 1.29}], "agreement": {"margin": 0.1, "all methods": {"on_each_member's_sign": {"disagree": 0}, "on_each_pair's_order": {"disagree": 0}}, "HSE06+rVV10 against r²SCAN+rVV10": {"on_each_member's_sign": {"disagree": 0}, "on_each_pair's_order": {"disagree": 0}, "mean_difference": -0.0767, "mean_absolute_difference_as_percent_of_the_mean_size": 3.5, "mean_absolute_difference_in_changes_between_members_as_percent_of_their_mean_size": 7.1}, "rev-vdW-DF2 against r²SCAN+rVV10": {"on_each_member's_sign": {"disagree": 0}, "on_each_pair's_order": {"disagree": 0}, "mean_difference": -0.393, "mean_absolute_difference_as_percent_of_the_mean_size": 17.9, "mean_absolute_difference_in_changes_between_members_as_percent_of_their_mean_size": 9.1}, "RPBE against r²SCAN+rVV10": {"on_each_member's_sign": {"disagree": 0}, "on_each_pair's_order": {"disagree": 0}, "mean_difference": -0.263, "mean_absolute_difference_as_percent_of_the_mean_size": 12.0, "mean_absolute_difference_in_changes_between_members_as_percent_of_their_mean_size": 25.3}}}, {"quantity": "the atom's binding energy in the deepest minimum that was found at the opening with the sheet's atoms in their places, from the free atom (positive where it binds), in eV", "methods_and_checks": ["Plane-wave PAW DFT in our DFT code, on a neutral, free-standing sheet. r²SCAN+rVV10 (in TaS₂ and NbS₂, rev-vdW-DF2) relaxed the minima and paths, which the learned potential PET-MAD-S 1.6 proposed, and the other functionals are single points at its structures. The barriers are unchecked, as we found no measured one for a metal's passage through a known opening. Against related measurements, mostly on supported sheets or bulk crystals, r²SCAN+rVV10 missed two of our marks. Taking a top under the free atom's energy plus 0.3 eV as passable, it gave 4 of 5 reported outcomes (3 of them inferred with DFT's help), but not the only one that was blocked, Au at bilayer silica. For K on graphene it gave a binding 46% (0.46 eV) stronger, and a height just over 7% lower, than those on graphite, against marks of 25% and 7%. It met our marks on 6 bond lengths in graphene's holes (1.2% off on average; 4 are EXAFS fits of N-doped carbon powders) and on adatoms' sites and magnetism (5 of 6 right, but not Co's site). The search can miss a lower path or minimum. A second one, with other random starts and twice the effort, moved 5 of 58 random cases' barriers by over 0.1 eV: one down by 0.4 eV (53%), and four up by 8 to 14%. Another learned potential led DFT to a barrier over 0.1 eV lower in 2 of 27 (by 4 to 5%), and to such a deeper minimum in 1 of 28 (by 7% of its binding). Cells about twice as large moved 10 barriers by 0.05 eV on average (1.5% of their mean, but 45% of the smallest), and their binding energies by up to 7%, though the cases that depend most on the k-mesh weren't among them. In 4 cases VASP, on the same structures, differed by up to 0.02 eV in the barrier (at most 8%) and up to 0.13 eV in the binding energy (29% of that one)."], "members": [{"member": "no defect", "note": "The finer k-mesh moved r²SCAN+rVV10's binding energy from 4.84 to 4.18 eV, so it probably depends on the cell's size too. On that mesh the guest leaves a band partly filled, which at this coverage costs an energy that a lone atom wouldn't pay. The finer k-mesh moved r²SCAN+rVV10's barrier from 2.59 to 2.87 eV, so it probably depends on the cell's size too. On that mesh the guest leaves a band partly filled, which at this coverage costs an energy that a lone atom wouldn't pay.", "r²SCAN+rVV10": 4.18, "HSE06+rVV10": 4.14, "rev-vdW-DF2": 4.35, "RPBE": 3.74}, {"member": "one Se vacancy in the upper face", "note": "In r²SCAN+rVV10 a minimum away from the opening lies 0.1 eV deeper. The finer k-mesh moved r²SCAN+rVV10's barrier from 1.93 to 2.39 eV, so it probably depends on the cell's size too. On that mesh the guest leaves a band partly filled, which at this coverage costs an energy that a lone atom wouldn't pay.", "r²SCAN+rVV10": 4.41, "HSE06+rVV10": 4.46, "rev-vdW-DF2": 4.3, "RPBE": 3.75}, {"member": "two Se vacancies, one in each face and as close as they can be", "note": "The finer k-mesh moved r²SCAN+rVV10's barrier from 0.97 to 1.33 eV, so it probably depends on the cell's size too. On that mesh the guest leaves a band partly filled, which at this coverage costs an energy that a lone atom wouldn't pay. ", "r²SCAN+rVV10": 4.51, "HSE06+rVV10": 4.56, "rev-vdW-DF2": 4.4, "RPBE": 3.85}], "agreement": {"margin": 0.1, "all methods": {"on_each_member's_sign": {"disagree": 0}, "on_each_pair's_order": {"agree": 0, "disagree": 0}}, "HSE06+rVV10 against r²SCAN+rVV10": {"on_each_member's_sign": {"disagree": 0}, "on_each_pair's_order": {"agree": 2, "disagree": 0}, "mean_difference": 0.02, "mean_absolute_difference_as_percent_of_the_mean_size": 1.1, "mean_absolute_difference_in_changes_between_members_as_percent_of_their_mean_size": 27.3}, "rev-vdW-DF2 against r²SCAN+rVV10": {"on_each_member's_sign": {"disagree": 0}, "on_each_pair's_order": {"agree": 0, "disagree": 0}, "mean_difference": -0.0167, "mean_absolute_difference_in_changes_between_members_as_percent_of_their_mean_size": 84.8}, "RPBE against r²SCAN+rVV10": {"on_each_member's_sign": {"disagree": 0}, "on_each_pair's_order": {"disagree": 0, "too_close_to_tell": 2}, "mean_difference": -0.587, "mean_absolute_difference_as_percent_of_the_mean_size": 13.4, "mean_absolute_difference_in_changes_between_members_as_percent_of_their_mean_size": 66.7}}}]}